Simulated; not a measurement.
{"formula": "PbZrO3", "space_group": "Pnma", "property": "Seebeck coefficient against doping and temperature", "of": {"carriers": "holes"}, "method": {"name": "Boltzmann equation at a constant relaxation time, on HSE06's bands with spin–orbit coupling, as our own script fitted them to its levels and r²SCAN's", "program": "The DFT code and BoltzTraP2 26.3.1", "known_error": "In our only tests with gaps over 1 eV in r²SCAN, on three oxides and TiCoSb, whose gaps reach 2.2 eV, it fell short of all 14 measured coefficients, typically by a third. Our checks add no k-points between the lines that a note describes, so a value can occasionally be off by several times what they show, above all where many bands cross near an edge, as in a supercell."}, "notes": ["Each mass is that of one parabolic band with as many holes and the same conductivity or Seebeck coefficient.", "The values without an axis are for grains of all orientations side by side.", "While one sign of carrier conducts, the coefficient depends on how the relaxation time changes with energy, and not on its length. The second set of values has scattering in proportion to the density of states, which in doped crystals missed measurements by more, nearly always falling short, and sometimes had the wrong sign.", "The highest power factor is sought among the dopings of 10¹⁷ to 10²¹ per cm³ that give the coefficient the carriers' own sign, and leave the Fermi level within 0.5 eV of the gap.", "Doping only moves the Fermi level in the static crystal's bands, which is crude at 10²¹ per cm³. Phonon drag and polarons are left out, and whether the crystal can be so doped or so heated isn't calculated.", "The remaining notes are on the crystal's structure and ground state.", "The gap in r²SCAN is typically 20 to 30% too narrow, by our tests.", "With spin–orbit coupling a gap in r²SCAN is usually too narrow, so it needn't be nearer the real one than the gap without."], "caution": "The crystal's structure or ground state is in some doubt; see the notes after the results.", "structure": {"cell": {"a": 5.853, "b": 8.255, "c": 5.847}, "sites": [["Pb", "4c", 0.0132, 0.25, 0.4924], ["Zr", "4a", 0, 0, 0], ["O", "4c", 0.4916, 0.25, 0.5703], ["O", "8d", 0.2177, 0.5379, 0.7173]], "relaxed_in": "r²SCAN", "starting_structure": "a calculated one from the Materials Project"}, "values": {"net_doping_per_cm3": [1e+18, 1e+19, 1e+20, 1e+21], "seebeck_coefficient_microvolt_per_K": {"300 K": [563, 366, 184, 59], "600 K": [665, 467, 274, 109], "900 K": [720, 522, 326, 144]}, "seebeck_coefficient_with_scattering_by_density_of_states_microvolt_per_K": {"300 K": [492, 296, 123, 17], "600 K": [593, 395, 205, 53], "900 K": [652, 454, 259, 88]}, "seebeck_coefficient_by_axis_microvolt_per_K": {"a": {"300 K": [548, 352, 173, 59], "600 K": [656, 459, 267, 108], "900 K": [716, 518, 322, 144]}, "b": {"300 K": [573, 376, 192, 66], "600 K": [676, 478, 284, 121], "900 K": [733, 535, 339, 158]}, "c": {"300 K": [567, 370, 186, 51], "600 K": [658, 460, 266, 90], "900 K": [704, 506, 309, 122]}}, "conductivity_over_relaxation_time_1e18_per_ohm_m_s": {"300 K": [0.035, 0.35, 3.4, 27], "600 K": [0.03, 0.3, 2.9, 24], "900 K": [0.025, 0.25, 2.5, 21]}, "conductivity_over_relaxation_time_by_axis_1e18_per_ohm_m_s": {"a": {"300 K": [0.036, 0.35, 3.2, 23], "600 K": [0.027, 0.27, 2.6, 21], "900 K": [0.022, 0.22, 2.2, 18]}, "b": {"300 K": [0.039, 0.39, 3.9, 33], "600 K": [0.036, 0.36, 3.6, 31], "900 K": [0.032, 0.32, 3.2, 29]}, "c": {"300 K": [0.031, 0.31, 3.0, 23], "600 K": [0.026, 0.26, 2.6, 20], "900 K": [0.021, 0.21, 2.0, 16]}}, "fermi_level_below_the_valence_band_top_eV": {"300 K": [-0.1, -0.04, 0.03, 0.17], "600 K": [-0.27, -0.15, -0.02, 0.15], "900 K": [-0.46, -0.28, -0.1, 0.12]}, "conductivity_mass_in_electron_masses": {"300 K": [0.8, 0.8, 0.83, 1.1], "600 K": [0.94, 0.94, 0.97, 1.2], "900 K": [1.1, 1.1, 1.1, 1.3]}, "seebeck_mass_in_electron_masses": {"300 K": [1.7, 1.7, 1.8, 2.0], "600 K": [1.9, 1.9, 1.9, 2.0], "900 K": [1.9, 1.9, 1.9, 1.9]}, "highest_power_factor_over_relaxation_time_1e10_W_per_m_K2_s": {"300 K": 12, "600 K": 31, "900 K": 45}, "doping_at_that_power_factor_per_cm3": {"300 K": 2e+20, "600 K": 5e+20, "900 K": 7e+20}, "seebeck_coefficient_at_that_power_factor_microvolt_per_K": {"300 K": 127, "600 K": 152, "900 K": 167}, "gap_of_these_bands_eV": 3.37}, "ground_state": {"method": "r²SCAN", "program": "dft", "energy_above_hull_meV_per_atom": 46, "magnetic_order": "none"}, "notes_on_the_results": {"notes": ["The bands are r²SCAN's, corrected by a fit to HSE06's own levels at 38 k-points. Near the edges the fit misses a point that is left out of it by about 2 meV, on average.", "The bands have a gap of 3.37 eV, against a gap of 2.78 eV in r²SCAN with spin–orbit coupling.", "Within 0.3 eV of their top, the valence bands have maxima at the zone-boundary point k = (0.5, 0, 0.5) (one valley, shared by 2 bands) and at Γ (one valley, 0.02 eV lower). Here k is in the reciprocal axes of the conventional cell. Valleys with a barrier of under 15 meV between them count as one. Where two bands cross, the interpolation can make the crossing look like a valley.", "The sums count the calculated bands' states within 1.2 eV of the band edges, with BoltzTraP2's limit on the Fermi function's argument (fd._FD_XMAX) set to 60. For the second set, our script finds the mean squared velocity at each energy in bins of 0.005 meV, on up to eight randomly shifted k-meshes.", "BoltzTraP2 interpolated the bands from 531 k-points that symmetry leaves distinct, and misses further points near the edges by about 1 meV. The crystal's lattice planes lie up to 8.3 Å apart, so each k-point near a band edge was put on a line of 12 across the zone, at right angles to those planes. As a check, the sums were repeated with lines of half as many, and with a Fourier series that is smoother from one line to the next, each time with other random shifts. That changes the given tables of Seebeck coefficients and conductivities by 4% or less, with a coefficient's size taken as at least 86 μV/K and at most 500.", "The remaining notes are on the crystal's structure and ground state.", "Another structure of this formula, a measured one (COD 2003071) in space group Pbam, lies 12 meV per atom below the crystal."]}, "run_times": {"this_property": ["r²SCAN+SOC single point with band energies, 6 runs (20 atoms, 36 k-points): from 10 s (bands at 16 k-points) to 47 s (bands at 50 k-points) on 16 vCPUs, summing to 2.3 min.", "Gaussian-process model of a hybrid's correction to the bands, 3 runs: 2 s each on 4 vCPUs (AMD EPYC), summing to 6 s.", "HSE06+SOC single point with band energies, 4 runs (20 atoms, 18 k-points, light settings): from 91 s (bands at 6 k-points) to 1.9 min (bands at 9 k-points) on 32 vCPUs (Intel Xeon), summing to 6.7 min.", "r²SCAN+SOC single point with band energies, 5 runs (20 atoms, 36 k-points): from 81 s to 2.9 min (both of those: bands at 75 k-points) on 16 vCPUs (Intel Xeon), summing to 9.8 min.", "BoltzTraP2, band interpolation and Boltzmann transport, 3 runs (20 atoms, 11 bands): from 10 s to 14 s (both of those: 531 irreducible k-points) on 4 vCPUs (AMD EPYC), summing to 37 s.", "BoltzTraP2, band interpolation and search for valleys (20 atoms, 11 bands, 164 irreducible k-points): 3 s on 4 vCPUs (AMD EPYC).", "Together these used 6.8 vCPU-hours."]}}